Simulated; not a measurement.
{"formula": "MgSiAs2", "space_group": "I-42d", "property": "infrared spectrum", "method": {"name": "r²SCAN, from the harmonic vibrations at Γ and the Born charges", "program": "dft", "known_error": "In our tests of r²SCAN on 200 measured infrared and Raman lines of 41 crystals, half of the frequencies were within 1.6% and nine in ten within 7%, soft ones worst, but no intensity was compared with a measurement."}, "notes": ["By symmetry, the optical modes are A1 + 3B1, seen in Raman spectra alone; 3B2 + 6E, seen in both Raman and infrared spectra; and 2A2, seen in neither.", "The lines are at their harmonic, transverse frequencies. Stability away from Γ wasn't calculated. Only some are described one by one, mostly the strongest. Intensities are areas, averaged over directions and for a mole of the formula as it's written. A relative one has the largest as 100. Brackets give the direction of the field that is absorbed. Only the main shares of the kinetic energy are given. A line with no motion named may still stretch bonds.", "The remaining notes are on the crystal's structure and ground state.", "The gap in r²SCAN is typically 20 to 30% too narrow, by our tests."], "structure": {"cell": {"a": 5.917, "c": 10.686}, "sites": [["Mg", "4a", 0, 0, 0], ["Si", "4b", 0, 0, 0.5], ["As", "8d", 0.2865, 0.25, 0.125]], "relaxed_in": "r²SCAN", "starting_structure": "a calculated one from the Materials Project"}, "values": {"infrared_active_lines": 9, "strongest_line_cm-1": 392, "its_intensity_km_per_mol": 449, "total_intensity_km_per_mol": 1270, "highest_polar_longitudinal_frequency_cm-1": 415, "lines": [{"frequency_cm-1": 86, "symmetry": "E (⊥ c)", "relative_intensity": 0, "raman_active": true, "kinetic_energy": "As 78%, Mg 19%"}, {"frequency_cm-1": 265, "symmetry": "B2 (∥ c)", "relative_intensity": 31, "raman_active": true, "kinetic_energy": "Mg 64%, As 36%"}, {"frequency_cm-1": 281, "symmetry": "E (⊥ c)", "relative_intensity": 51, "raman_active": true, "kinetic_energy": "Mg 83%"}, {"frequency_cm-1": 286, "symmetry": "E (⊥ c)", "relative_intensity": 30, "raman_active": true, "kinetic_energy": "Mg 80%, As 20%"}, {"frequency_cm-1": 363, "symmetry": "B2 (∥ c)", "relative_intensity": 52, "raman_active": true, "kinetic_energy": "Si 71%, As 29%", "motion": "stretches Si–As"}, {"frequency_cm-1": 374, "symmetry": "E (⊥ c)", "relative_intensity": 18, "raman_active": true, "kinetic_energy": "Si 81%, As 18%", "motion": "stretches Si–As"}, {"frequency_cm-1": 392, "symmetry": "E (⊥ c)", "relative_intensity": 100, "raman_active": true, "kinetic_energy": "Si 81%, As 19%", "motion": "stretches Si–As"}], "all_absorbing_lines_cm-1": [86, 126, 139, 265, 281, 286, 363, 374, 392], "their_relative_intensities": [0, 0, 0, 31, 51, 30, 52, 18, 100]}, "ground_state": {"method": "r²SCAN", "program": "dft", "energy_above_hull_meV_per_atom": 0, "magnetic_order": "none"}, "notes_on_the_results": {"notes": ["The Born charges, as means over directions and each element's atoms, are 1.95 for Mg, 2.11 for Si and −2.03 for As."]}, "run_times": {"this_property": ["r²SCAN DFPT Γ-point phonons, permittivity and Born charges with their ground state (8 atoms, 75 k-points, 144-point k-mesh for the field's response in a reduced basis): 3.8 min on 16 vCPUs (Intel Xeon)."]}}